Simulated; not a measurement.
{"material": "amorphous SiO₂/largely crystalline HfO₂ with an oxide layer of 75% Sc and 25% Nb", "family": "dipole layers between amorphous silica and largely crystalline hafnia", "design": {"dopant": "Sc", "codopant": "Nb", "share": 25}, "added_cations_1e14_per_cm2": {"Nb": 1.81, "Sc": 5.44}, "method": "Learned potentials made this structure. NEP89 quenched the two films, and PET-MAD relaxed them, and then, with every mass set to 25 u, melted the middle of the stack at 5000 K, held it at 3200 K for 4.5 ps, cooled it to 1400 K in 9 ps and then to 100 K, and relaxed it. r²SCAN at 500 eV (PAW, Γ point, dipole correction) then relaxed it for up to 12 steps, towards 0.12 eV/Å. Atoms tagged 0 stayed where the potentials put them, and those tagged 2 moved as one body. The undoped stacks' and crystalline oxides' values were calculated beforehand in the DFT code, with the same PAW files. A threshold shift is the vacuum step of a blank, which is the same stack with a layer of HfO₂, less this stack's.", "check_against_measurements": "This method missed its check: for six elements, differences between mean shifts were 0.32 V off, where 0.25 was allowed and predicting no change gives 0.44. That supports a large change's direction, and not its size. The other quantities are unchecked. No measured shift was compared for Nb. Measured with Sc alone, in other stacks: −0.05 V for a whole film of its oxide, with fixed charge taken out (Adachi et al., ECS Transactions 11(4), 157, 2007).", "limits": "There is no silicon channel, gate metal or fixed charge, and the layer was put at the interface by hand. The potentials have no explicit long-range electrostatics. PET-MAD's energies favour large dipoles more than r²SCAN's do, so it probably exaggerates differences between layers. The slab's free faces can set its gap. The melt's height is fixed by an assumed volume for each oxide, which the added thickness mostly repeats.", "note": "This is one small glass. Its step scatters from glass to glass by 0.6 to 1.2 V, depending on the layer, so only the mean of many is a prediction. A state's shares are as the DFT code divides it among the atoms, and another division would give other shares.", "zero_of_the_shifts": "The blank only adds HfO₂ to HfO₂, which should shift nothing, yet its vacuum step lies 0.26 ± 0.05 V from that of the stack with no layer, for an unknown cause. So the zero of these shifts is unsure by about that much, and those from the blank were mostly more negative than the measured ones. This layer's mean shift is negative from the blank and positive from the stack with no layer, so the calculation doesn't show which way it moves a threshold.", "threshold_shift_of_all_cells_V": {"mean": -0.209, "standard_error": 0.058, "cells": 128, "mean_from_the_stack_with_no_layer": 0.055}, "r2SCAN": {"vacuum_step_hafnia_less_silica_eV": -1.503, "slab_gap_eV": 3.377, "highest_filled_state_shares": {"O": 0.95, "Si": 0.02, "Hf": 0.0, "Nb": 0.0, "Sc": 0.03}, "lowest_empty_state_shares": {"O": 0.31, "Si": 0.03, "Hf": 0.0, "Nb": 0.65, "Sc": 0.01}, "threshold_shift_V": -0.041, "largest_force_left_eV_per_angstrom": 0.093, "dopants": {"Nb": {"effective_coordination_number": 4.89, "oxygen_bond_angstrom": 1.903, "share_of_its_oxygens_on_Si": 0.56, "share_of_its_oxygens_on_Hf": 0.33}, "Sc": {"effective_coordination_number": 5.55, "oxygen_bond_angstrom": 2.119, "share_of_its_oxygens_on_Si": 0.28, "share_of_its_oxygens_on_Hf": 0.76}}, "Si_O_Si_bridges": 39, "oxygens_on_one_Si": 19, "O_O_bonds": 0}, "structure_from_the_learned_potentials": {"cell_angstrom": [10.5, 10.5, 29.0], "elements": "O Si Si Si O O O Si O O O O O O O Si O O Si Si O O Si O O Si O O Si O Si O Si O Si O O O Si O O O O O Si Si O O O Si O O O O Si O O Si O O O O O Si O Si O Si Si Si O O O O O Hf O Hf O O Hf Hf Hf Hf Hf O O O Hf O O O O Hf O Hf O O O O O O O O O O O O O Hf O Hf Hf O Hf Hf O O O O Hf Hf O O O Hf O O Hf O Hf Hf Hf O O O Hf O O O O Hf O O O Nb O Nb O Sc O Sc Sc Sc O O O O O O O O Sc Sc O O", "tags": "1110101001101010110001001000111010000111111011110110101010000101001110101111211111112121212222212212122212221221222111112111222111222211221221211111111111111111111111", "positions_angstrom": [[5.898, 8.995, 14.424], [7.477, 9.196, 10.369], [1.678, 8.216, 11.431], [6.634, 8.382, 7.476], [3.097, 2.142, 11.247], [3.826, 2.789, 8.791], [8.339, 0.086, 10.508], [9.465, 2.589, 8.244], [0.504, 2.255, 7.78], [9.57, 6.288, 14.114], [0.483, 8.603, 10.42], [0.215, 10.23, 7.737], [6.475, 9.2, 11.653], [9.564, 5.928, 6.056], [5.308, 3.5, 10.812], [0.152, 10.073, 6.102], [3.036, 4.725, 10.621], [10.198, 8.564, 15.036], [8.408, 1.641, 5.807], [4.251, 2.934, 7.251], [5.741, 6.997, 7.478], [7.618, 0.222, 13.587], [5.97, 5.375, 7.399], [7.142, 5.053, 6.335], [1.196, 5.227, 13.735], [5.689, 0.572, 6.069], [8.088, 7.968, 6.932], [10.138, 7.206, 8.367], [9.03, 1.417, 11.075], [1.117, 7.4, 12.743], [8.1, 3.944, 12.538], [8.391, 1.663, 7.442], [6.118, 4.857, 10.422], [6.766, 9.087, 8.918], [2.854, 0.858, 6.114], [1.548, 0.157, 5.442], [4.211, 0.313, 5.399], [1.268, 0.837, 9.936], [9.95, 7.417, 9.989], [8.146, 2.348, 12.081], [7.353, 4.871, 11.447], [4.855, 3.173, 16.032], [5.198, 6.176, 10.608], [4.683, 4.481, 6.952], [0.023, 5.856, 12.692], [6.939, 9.307, 13.238], [3.696, 6.373, 12.753], [9.365, 2.375, 9.827], [3.076, 2.492, 6.19], [3.49, 9.032, 16.458], [10.285, 6.199, 11.041], [6.43, 4.784, 8.834], [8.457, 7.908, 10.344], [9.149, 4.119, 7.847], [3.585, 4.187, 16.204], [2.651, 0.53, 7.725], [2.777, 7.376, 10.586], [9.586, 7.378, 6.833], [9.504, 0.503, 5.408], [8.792, 3.213, 5.408], [6.974, 1.133, 5.218], [2.295, 9.655, 11.941], [6.045, 9.573, 6.563], [3.775, 3.294, 10.334], [5.433, 1.809, 7.105], [8.686, 4.574, 6.353], [1.718, 0.821, 16.644], [8.923, 7.725, 14.616], [3.676, 6.154, 11.178], [1.196, 0.878, 8.359], [7.946, 7.62, 15.923], [10.424, 8.464, 5.936], [8.392, 2.554, 20.027], [4.619, 7.854, 16.745], [2.057, 3.555, 15.952], [6.55, 9.094, 19.651], [10.166, 1.265, 21.967], [1.321, 6.637, 18.197], [1.387, 2.658, 20.153], [1.488, 5.053, 19.568], [0.008, 4.957, 15.605], [10.154, 4.048, 19.545], [10.264, 9.093, 19.646], [4.994, 6.47, 18.394], [6.666, 5.044, 23.355], [3.599, 4.769, 17.746], [4.918, 8.996, 23.72], [4.995, 2.534, 20.075], [4.918, 7.628, 22.249], [8.505, 4.931, 16.141], [3.162, 3.794, 21.769], [6.666, 6.512, 21.961], [10.17, 3.794, 21.772], [10.166, 5.043, 23.358], [3.164, 1.265, 21.964], [4.989, 1.23, 18.226], [4.913, 3.747, 23.72], [1.419, 8.993, 23.721], [10.242, 3.098, 14.868], [10.165, 6.513, 21.965], [6.716, 7.69, 18.19], [1.418, 3.746, 23.732], [1.415, 0.936, 23.782], [8.416, 0.939, 23.781], [3.171, 7.046, 18.799], [8.413, 6.191, 23.779], [6.673, 3.792, 21.772], [4.917, 0.937, 23.774], [9.631, 4.423, 12.56], [4.917, 2.378, 22.248], [6.674, 9.041, 21.766], [1.273, 1.338, 18.601], [1.416, 7.628, 22.246], [1.415, 6.19, 23.779], [8.417, 7.63, 22.247], [2.576, 6.728, 14.353], [8.421, 8.387, 20.121], [8.131, 8.182, 13.301], [10.226, 2.618, 18.108], [3.168, 2.158, 18.361], [10.166, 10.29, 23.352], [3.24, 3.854, 19.626], [1.48, 10.331, 19.844], [2.088, 1.473, 13.611], [3.168, 6.514, 21.965], [6.669, 10.293, 23.351], [10.168, 9.042, 21.765], [10.3, 5.264, 17.745], [6.699, 3.933, 19.625], [10.214, 7.926, 17.958], [1.416, 2.381, 22.256], [8.418, 2.382, 22.254], [3.165, 10.289, 23.351], [8.421, 3.748, 23.73], [9.983, 0.054, 18.17], [7.42, 3.676, 14.008], [3.165, 5.042, 23.356], [6.67, 1.264, 21.961], [4.473, 10.352, 16.694], [4.918, 6.19, 23.782], [8.42, 8.996, 23.722], [6.875, 3.684, 16.058], [3.166, 9.041, 21.764], [5.048, 7.802, 20.119], [10.264, 0.624, 15.117], [1.186, 1.886, 15.172], [4.729, 10.263, 19.512], [1.753, 0.923, 11.772], [2.27, 8.988, 17.571], [8.675, 1.647, 14.261], [6.947, 10.442, 18.108], [8.419, 1.498, 18.057], [6.338, 8.902, 16.339], [0.445, 9.542, 16.46], [1.424, 6.388, 16.143], [10.334, 1.135, 12.05], [1.23, 7.78, 20.1], [6.59, 2.603, 18.051], [8.389, 5.152, 19.515], [2.743, 8.692, 15.067], [6.47, 5.114, 17.659], [7.933, 1.979, 16.104], [8.315, 6.28, 17.674], [3.092, 8.914, 19.692], [4.98, 5.063, 19.891], [3.812, 5.44, 15.238]]}, "structure_after_r2SCAN": {"cell_angstrom": [10.5, 10.5, 29.0], "elements": "O Si Si Si O O O Si O O O O O O O Si O O Si Si O O Si O O Si O O Si O Si O Si O Si O O O Si O O O O O Si Si O O O Si O O O O Si O O Si O O O O O Si O Si O Si Si Si O O O O O Hf O Hf O O Hf Hf Hf Hf Hf O O O Hf O O O O Hf O Hf O O O O O O O O O O O O O Hf O Hf Hf O Hf Hf O O O O Hf Hf O O O Hf O O Hf O Hf Hf Hf O O O Hf O O O O Hf O O O Nb O Nb O Sc O Sc Sc Sc O O O O O O O O Sc Sc O O", "tags": "1110101001101010110001001000111010000111111011110110101010000101001110101111211111112121212222212212122212221221222111112111222111222211221221211111111111111111111111", "positions_angstrom": [[5.933, 8.83, 14.348], [7.499, 9.157, 10.35], [1.705, 8.178, 11.385], [6.634, 8.382, 7.476], [3.081, 2.137, 11.225], [3.826, 2.789, 8.791], [8.398, 0.018, 10.494], [9.465, 2.589, 8.244], [0.504, 2.255, 7.78], [9.615, 6.2, 14.011], [0.472, 8.564, 10.426], [0.215, 10.23, 7.737], [6.485, 9.166, 11.616], [9.564, 5.928, 6.056], [5.299, 3.508, 10.826], [0.152, 10.073, 6.102], [3.045, 4.733, 10.556], [10.312, 8.483, 14.863], [8.408, 1.641, 5.807], [4.251, 2.934, 7.251], [5.741, 6.997, 7.478], [7.632, 0.118, 13.592], [5.97, 5.375, 7.399], [7.142, 5.053, 6.335], [1.239, 5.114, 13.627], [5.689, 0.572, 6.069], [8.088, 7.968, 6.932], [10.138, 7.206, 8.367], [9.065, 1.362, 11.049], [1.177, 7.306, 12.669], [8.12, 3.876, 12.47], [8.391, 1.663, 7.442], [6.126, 4.848, 10.413], [6.766, 9.087, 8.918], [2.854, 0.858, 6.114], [1.548, 0.157, 5.442], [4.211, 0.313, 5.399], [1.239, 0.8, 9.933], [9.946, 7.38, 9.978], [8.136, 2.272, 12.036], [7.389, 4.836, 11.4], [4.885, 3.022, 15.946], [5.235, 6.188, 10.564], [4.683, 4.481, 6.952], [0.063, 5.755, 12.604], [6.969, 9.212, 13.187], [3.755, 6.334, 12.674], [9.376, 2.353, 9.823], [3.076, 2.492, 6.19], [3.561, 8.924, 16.328], [10.296, 6.132, 10.98], [6.43, 4.784, 8.834], [8.449, 7.85, 10.323], [9.149, 4.119, 7.847], [3.632, 4.058, 16.092], [2.651, 0.53, 7.725], [2.802, 7.367, 10.512], [9.586, 7.378, 6.833], [9.504, 0.503, 5.408], [8.792, 3.213, 5.408], [6.974, 1.133, 5.218], [2.34, 9.61, 11.893], [6.045, 9.573, 6.563], [3.775, 3.291, 10.326], [5.433, 1.809, 7.105], [8.686, 4.574, 6.353], [1.786, 0.684, 16.553], [9.01, 7.66, 14.497], [3.706, 6.15, 11.1], [1.196, 0.878, 8.359], [8.063, 7.558, 15.823], [10.424, 8.464, 5.936], [8.456, 2.426, 19.892], [4.678, 7.743, 16.641], [2.097, 3.436, 15.879], [6.61, 8.968, 19.515], [10.222, 1.142, 21.829], [1.384, 6.517, 18.072], [1.428, 2.535, 20.028], [1.552, 4.917, 19.43], [0.047, 4.848, 15.492], [10.21, 3.924, 19.412], [10.314, 8.968, 19.514], [5.044, 6.351, 18.271], [6.722, 4.921, 23.218], [3.657, 4.652, 17.627], [4.974, 8.873, 23.582], [5.058, 2.401, 19.944], [4.974, 7.505, 22.112], [8.551, 4.826, 16.033], [3.218, 3.67, 21.632], [6.722, 6.388, 21.823], [10.226, 3.67, 21.635], [10.222, 4.919, 23.221], [3.22, 1.141, 21.827], [5.046, 1.12, 18.082], [4.969, 3.624, 23.583], [1.475, 8.869, 23.584], [10.288, 2.993, 14.779], [10.221, 6.389, 21.828], [6.778, 7.569, 18.065], [1.474, 3.623, 23.595], [1.471, 0.812, 23.644], [8.472, 0.816, 23.643], [3.227, 6.918, 18.689], [8.468, 6.067, 23.642], [6.729, 3.668, 21.635], [4.973, 0.814, 23.636], [9.661, 4.32, 12.482], [4.973, 2.255, 22.111], [6.73, 8.918, 21.629], [1.321, 1.215, 18.498], [1.472, 7.504, 22.109], [1.471, 6.066, 23.642], [8.473, 7.506, 22.11], [2.63, 6.618, 14.263], [8.478, 8.244, 19.984], [8.195, 8.122, 13.199], [10.291, 2.51, 17.96], [3.221, 2.033, 18.252], [10.222, 10.166, 23.215], [3.294, 3.732, 19.495], [1.546, 10.199, 19.716], [2.145, 1.374, 13.583], [3.224, 6.39, 21.827], [6.724, 10.17, 23.214], [10.224, 8.919, 21.628], [10.341, 5.167, 17.64], [6.746, 3.81, 19.503], [10.29, 7.835, 17.809], [1.471, 2.257, 22.118], [8.474, 2.259, 22.116], [3.221, 10.166, 23.214], [8.477, 3.624, 23.593], [10.03, -0.053, 18.075], [7.418, 3.635, 13.924], [3.221, 4.918, 23.219], [6.726, 1.14, 21.824], [4.534, 10.246, 16.557], [4.974, 6.066, 23.645], [8.476, 8.873, 23.585], [6.898, 3.592, 15.944], [3.221, 8.918, 21.627], [5.112, 7.682, 19.99], [10.28, 0.535, 15.093], [1.224, 1.776, 15.124], [4.783, 10.128, 19.344], [1.778, 0.879, 11.746], [2.339, 8.857, 17.438], [8.728, 1.556, 14.167], [7.012, 10.323, 17.976], [8.478, 1.393, 17.916], [6.41, 8.786, 16.243], [0.496, 9.412, 16.36], [1.474, 6.27, 16.027], [10.349, 1.096, 12.058], [1.276, 7.653, 19.962], [6.643, 2.49, 17.933], [8.435, 5.016, 19.38], [2.825, 8.58, 14.938], [6.512, 5.006, 17.53], [7.977, 1.909, 15.988], [8.362, 6.165, 17.557], [3.153, 8.793, 19.554], [5.033, 4.937, 19.771], [3.868, 5.301, 15.117]]}, "run_times": ["melt and quench of 2 cells with the learned potential PET-MAD, 64 runs (166 atoms): 2,977 to 4,756 s each on 4 vCPUs (AMD EPYC, Intel Xeon).", "r²SCAN relaxation, 128 runs (166 atoms): 106 to 1,069 s each on 16 vCPUs (AMD EPYC, Intel Xeon).", "HSE06 single point, 4 runs (166 atoms): 467 to 502 s each on 16 vCPUs (AMD EPYC)."]}